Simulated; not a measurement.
{"series": "exchange with a surface group, as the crystal changes (reaction: Si₂H₆(g) + Cl* → SiH₃* + SiH₃Cl(g); face: (110); cover of the other sites: Cl)", "what_changes": "the crystal", "about": "These values are gathered from the members' own records, and the series may have further members that aren't given here. A pair of members is compared in the methods that have both. The methods disagree on it if two put it in opposite orders, each by more than any stated margin, and it's otherwise too close to tell if one is within that margin. Signs are counted likewise. A percentage is null where the mean size is within the margin. Agreement between methods doesn't show that they're right.", "quantities": [{"quantity": "the adsorption energy, in eV", "methods_and_checks": ["Plane-wave PAW DFT on slabs in the DFT code, with no zero-point terms. A learned potential proposed the structures, r²SCAN+rVV10 converged them, and any other method is a single point on those. This sort of step hasn't been checked against measurements. Where 17 of our saddles' energies from the gas were set against experiments, mostly for small molecules on silicon and metals, r²SCAN+rVV10 was off by 0.38 eV on average (70% of their mean size), and too low in 16. On the same structures the error was 0.30 eV (55%) in rev-vdW-DF2, 0.28 eV (51%) in RPBE. RPBE has no dispersion term, so can put a state that dispersion binds, as it does a large adsorbed molecule, far too high. The methods' agreement is therefore also counted without it."], "members": [{"member": "Ge, at a surface Ge atom", "r²SCAN+rVV10": -0.29, "HSE06-D3(BJ)": -0.29, "rev-vdW-DF2": -0.37, "RPBE": 0.12, "ωB97M-V": -0.31}, {"member": "Si, at a surface Si atom", "r²SCAN+rVV10": -0.24, "HSE06-D3(BJ)": -0.3, "rev-vdW-DF2": -0.27, "RPBE": 0.17, "ωB97M-V": -0.31}], "agreement": {"margin": 0.03, "all methods but RPBE": {"on_each_member's_sign": {"agree": 2, "disagree": 0}, "on_each_pair's_order": {"agree": 0, "disagree": 0, "too_close_to_tell": 1}}, "all methods": {"on_each_member's_sign": {"agree": 0, "disagree": 2}, "on_each_pair's_order": {"agree": 0, "disagree": 0, "too_close_to_tell": 1}}, "HSE06-D3(BJ) against r²SCAN+rVV10": {"on_each_member's_sign": {"agree": 2, "disagree": 0}, "on_each_pair's_order": {"agree": 0, "disagree": 0, "too_close_to_tell": 1}, "mean_difference": -0.03, "mean_absolute_difference_as_percent_of_the_mean_size": 11.3, "mean_absolute_difference_in_changes_between_members_as_percent_of_their_mean_size": 120.0}, "rev-vdW-DF2 against r²SCAN+rVV10": {"on_each_member's_sign": {"agree": 2, "disagree": 0}, "on_each_pair's_order": {"agree": 1, "disagree": 0}, "mean_difference": -0.055, "mean_absolute_difference_as_percent_of_the_mean_size": 20.8, "mean_absolute_difference_in_changes_between_members_as_percent_of_their_mean_size": 100.0}, "ωB97M-V against r²SCAN+rVV10": {"on_each_member's_sign": {"agree": 2, "disagree": 0}, "on_each_pair's_order": {"agree": 0, "disagree": 0, "too_close_to_tell": 1}, "mean_difference": -0.045, "mean_absolute_difference_as_percent_of_the_mean_size": 17.0, "mean_absolute_difference_in_changes_between_members_as_percent_of_their_mean_size": 100.0}, "RPBE against r²SCAN+rVV10": {"on_each_member's_sign": {"agree": 0, "disagree": 2}, "on_each_pair's_order": {"agree": 1, "disagree": 0}, "mean_difference": 0.41, "mean_absolute_difference_as_percent_of_the_mean_size": 154.7, "mean_absolute_difference_in_changes_between_members_as_percent_of_their_mean_size": 0.0}}}, {"quantity": "the reaction energy, in eV", "methods_and_checks": ["Plane-wave PAW DFT on slabs in the DFT code, with no zero-point terms. A learned potential proposed the structures, r²SCAN+rVV10 converged them, and any other method is a single point on those. This sort of step hasn't been checked against measurements. Where 17 of our saddles' energies from the gas were set against experiments, mostly for small molecules on silicon and metals, r²SCAN+rVV10 was off by 0.38 eV on average (70% of their mean size), and too low in 16. On the same structures the error was 0.30 eV (55%) in rev-vdW-DF2, 0.28 eV (51%) in RPBE. RPBE has no dispersion term, so can put a state that dispersion binds, as it does a large adsorbed molecule, far too high. The methods' agreement is therefore also counted without it."], "members": [{"member": "Ge, at a surface Ge atom", "r²SCAN+rVV10": -0.84, "HSE06-D3(BJ)": -0.8, "rev-vdW-DF2": -0.93, "RPBE": -0.62, "ωB97M-V": -0.96}, {"member": "Si, at a surface Si atom", "r²SCAN+rVV10": -0.25, "HSE06-D3(BJ)": -0.25, "rev-vdW-DF2": -0.28, "RPBE": 0.0, "ωB97M-V": -0.37}], "agreement": {"margin": 0.03, "all methods but RPBE": {"on_each_member's_sign": {"agree": 2, "disagree": 0}, "on_each_pair's_order": {"agree": 1, "disagree": 0}}, "all methods": {"on_each_member's_sign": {"agree": 1, "disagree": 0, "too_close_to_tell": 1}, "on_each_pair's_order": {"agree": 1, "disagree": 0}}, "HSE06-D3(BJ) against r²SCAN+rVV10": {"on_each_member's_sign": {"agree": 2, "disagree": 0}, "on_each_pair's_order": {"agree": 1, "disagree": 0}, "mean_difference": 0.02, "mean_absolute_difference_as_percent_of_the_mean_size": 3.7, "mean_absolute_difference_in_changes_between_members_as_percent_of_their_mean_size": 6.8}, "rev-vdW-DF2 against r²SCAN+rVV10": {"on_each_member's_sign": {"agree": 2, "disagree": 0}, "on_each_pair's_order": {"agree": 1, "disagree": 0}, "mean_difference": -0.06, "mean_absolute_difference_as_percent_of_the_mean_size": 11.0, "mean_absolute_difference_in_changes_between_members_as_percent_of_their_mean_size": 10.2}, "ωB97M-V against r²SCAN+rVV10": {"on_each_member's_sign": {"agree": 2, "disagree": 0}, "on_each_pair's_order": {"agree": 1, "disagree": 0}, "mean_difference": -0.12, "mean_absolute_difference_as_percent_of_the_mean_size": 22.0, "mean_absolute_difference_in_changes_between_members_as_percent_of_their_mean_size": 0.0}, "RPBE against r²SCAN+rVV10": {"on_each_member's_sign": {"agree": 1, "disagree": 0, "too_close_to_tell": 1}, "on_each_pair's_order": {"agree": 1, "disagree": 0}, "mean_difference": 0.235, "mean_absolute_difference_as_percent_of_the_mean_size": 43.1, "mean_absolute_difference_in_changes_between_members_as_percent_of_their_mean_size": 5.1}}}]}